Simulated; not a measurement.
{"material": "amorphous SiO₂/largely crystalline HfO₂ with an oxide layer of 50% B and 50% Ca, at 10.9×10¹⁴ cations/cm²", "family": "thinner and thicker dipole layers between amorphous silica and largely crystalline hafnia", "design": {"dopant": "B", "codopant": "Ca", "share": 50, "cations": 12}, "added_cations_1e14_per_cm2": {"B": 5.44, "Ca": 5.44}, "method": "Learned potentials made this structure. NEP89 quenched the two films, and PET-MAD relaxed them, and then, with every mass set to 25 u, melted the middle of the stack at 5000 K, held it at 3200 K for 4.5 ps, cooled it to 1400 K in 9 ps and then to 100 K, and relaxed it. r²SCAN at 500 eV (PAW, Γ point, dipole correction) then relaxed it for up to 12 steps, towards 0.12 eV/Å. Atoms tagged 0 stayed where the potentials put them, and those tagged 2 moved as one body. The undoped stacks' and crystalline oxides' values were calculated beforehand in the DFT code, with the same PAW files. A threshold shift is the vacuum step of a blank, which is the same stack with a layer of HfO₂, less this stack's. The blank's layer has as many cations as this one. What HSE06 adds to the blank is taken from a blank with eight. No cell was tested for whether bonds still join the silica to the hafnia.", "check_against_measurements": "At this dose the method failed its check. With La, Al and Y, mean shifts from the blank were 0.37 V off, where predicting no shift gives 0.29, though the three came out in the measured order. From the stack with no layer, which wasn't the check's zero, they were 0.20 V off. The measured values were interpolated or scaled from other doses, and the other elements and quantities are unchecked at this one. No measured shift was compared for B. No measured shift was compared for Ca.", "limits": "There is no silicon channel, gate metal or fixed charge, and the layer was put at the interface by hand. The potentials have no explicit long-range electrostatics. PET-MAD's energies favour large dipoles more than r²SCAN's do, so it probably exaggerates differences between layers. The slab's free faces can set its gap. The melt's height is fixed by an assumed volume for each oxide, which the added thickness mostly repeats.", "note": "This is one small glass. Its step scatters from glass to glass by 0.6 to 1.2 V, depending on the layer, so only the mean of many is a prediction. A state's shares are as the DFT code divides it among the atoms, and another division would give other shares.", "zero_of_the_shifts": "The blank only adds HfO₂ to HfO₂, which should shift nothing, yet its vacuum step lies 0.41 ± 0.05 V from that of the stack with no layer, for an unknown cause. So the zero of these shifts is unsure by about that much, and those from the blank were mostly more negative than the measured ones.", "threshold_shift_of_all_cells_V": {"mean": -0.853, "standard_error": 0.074, "cells": 128, "mean_from_the_stack_with_no_layer": -0.443}, "r2SCAN": {"vacuum_step_hafnia_less_silica_eV": -1.259, "slab_gap_eV": 3.894, "highest_filled_state_shares": {"O": 0.94, "Si": 0.0, "Hf": 0.02, "Ca": 0.02, "B": 0.02}, "lowest_empty_state_shares": {"O": 0.4, "Si": 0.0, "Hf": 0.59, "Ca": 0.01, "B": 0.0}, "threshold_shift_V": -0.632, "largest_force_left_eV_per_angstrom": 0.158, "dopants": {"B": {"effective_coordination_number": 3.23, "oxygen_bond_angstrom": 1.402, "share_of_its_oxygens_on_Si": 0.11, "share_of_its_oxygens_on_Hf": 0.74}, "Ca": {"effective_coordination_number": 4.51, "oxygen_bond_angstrom": 2.32, "share_of_its_oxygens_on_Si": 0.32, "share_of_its_oxygens_on_Hf": 0.59}}, "Si_O_Si_bridges": 44, "oxygens_on_one_Si": 8, "O_O_bonds": 0}, "structure_from_the_learned_potentials": {"cell_angstrom": [10.5, 10.5, 30.0], "elements": "O Si O O O O O O Si Si O O O Si O O O Si O O Si O O O Si Si O Si Si Si Si O O O O O O Si Si O Si O Si O O O O O Si Si O O O Si O O O Si O O Si O Si O O Si Si O O O O O Hf O O O Hf O O O O O O O O O Hf O Hf O O O O O O O Hf O O O O O Hf O Hf O O O Hf O Hf Hf Hf O O O Hf O Hf Hf O O O Hf Hf O Hf O Hf O O Hf O O O Hf O Hf Hf Hf O Hf O O O O Ca B O B Ca O O Ca Ca O Ca O O O O O O B B Ca B B O O O", "tags": "110000110001111101010001101100011000100010010101110001001001010101101000212111222211222212122122111221111212222212121111211221222122111112122111111111111111111111111111111", "positions_angstrom": [[0.666, 4.292, 12.115], [0.843, 1.075, 9.498], [7.84, 9.416, 5.888], [8.157, 5.403, 7.677], [1.144, 0.239, 6.135], [3.814, 4.537, 5.875], [6.268, 8.618, 10.484], [6.646, 0.801, 9.973], [5.002, 1.686, 6.41], [2.759, 5.348, 6.838], [5.724, 2.92, 5.664], [0.911, 10.417, 13.847], [5.543, 7.204, 12.721], [2.305, 0.644, 13.501], [8.635, 4.542, 12.651], [5.171, 4.514, 12.638], [7.448, 3.324, 9.186], [9.787, 5.014, 11.637], [1.737, 1.59, 8.257], [3.305, 10.41, 12.399], [8.158, 5.497, 6.05], [0.932, 2.723, 5.937], [3.029, 6.828, 6.256], [9.334, 4.886, 10.089], [9.502, 7.934, 11.834], [9.995, 9.21, 8.94], [9.773, 8.672, 10.44], [1.631, 3.092, 11.627], [6.322, 9.556, 6.454], [4.019, 7.942, 6.872], [8.679, 4.283, 8.728], [5.024, 5.486, 10.278], [10.357, 6.544, 11.859], [1.177, 5.092, 6.737], [6.14, 9.698, 8.072], [0.122, 8.522, 5.892], [3.304, 0.851, 14.75], [4.744, 5.787, 8.734], [5.435, 4.437, 6.119], [9.903, 0.354, 8.99], [5.185, 5.889, 13.645], [5.652, 0.36, 5.794], [0.051, 3.935, 6.514], [3.734, 6.122, 14.264], [9.838, 3.474, 7.909], [5.248, 2.866, 10.48], [8.956, 8.503, 7.928], [4.248, 10.19, 9.95], [2.995, 9.706, 10.894], [6.23, 2.24, 9.334], [4.578, 7.365, 8.308], [5.369, 8.294, 6.04], [9.338, 4.465, 5.561], [6.591, 8.262, 12.048], [8.583, 6.984, 5.65], [2.973, 9.179, 6.781], [0.741, 2.389, 10.464], [1.333, 9.26, 6.738], [5.412, 1.902, 7.955], [2.991, 3.931, 11.224], [9.041, 8.372, 6.306], [1.952, 2.104, 12.844], [1.845, 1.586, 6.637], [7.987, 7.401, 12.0], [5.596, 4.886, 7.681], [4.608, 4.168, 11.159], [5.816, 9.915, 9.631], [3.397, 1.702, 6.227], [9.806, 8.74, 13.202], [3.217, 5.222, 8.42], [0.969, 8.95, 8.295], [6.674, 5.241, 5.42], [6.446, 7.762, 24.154], [0.637, 3.434, 16.334], [10.402, 6.024, 24.527], [9.219, 6.134, 20.802], [5.401, 7.459, 20.365], [9.358, 2.611, 20.982], [2.344, 9.52, 24.574], [5.149, 9.511, 24.523], [2.663, 4.264, 22.75], [10.443, 4.275, 22.564], [1.447, 2.299, 20.476], [6.819, 0.694, 20.024], [2.345, 6.014, 24.568], [7.918, 0.765, 22.763], [6.444, 0.763, 24.15], [7.59, 9.516, 24.58], [0.532, 4.022, 20.49], [10.449, 0.766, 22.567], [2.52, 4.762, 19.481], [10.394, 2.527, 24.518], [2.668, 0.765, 22.759], [10.006, 3.929, 18.789], [5.199, 7.756, 22.565], [7.921, 7.769, 22.769], [4.121, 1.023, 16.662], [3.982, 0.38, 18.569], [4.446, 7.828, 18.706], [5.192, 4.261, 22.557], [2.338, 2.519, 24.569], [1.317, 9.733, 20.085], [4.958, 0.8, 20.361], [5.442, 10.148, 15.781], [9.462, 2.426, 17.452], [10.451, 7.781, 22.574], [3.648, 6.206, 20.898], [7.915, 4.271, 22.757], [3.783, 6.014, 23.04], [7.586, 2.516, 24.569], [9.033, 6.019, 23.053], [1.195, 4.268, 24.147], [4.4, 4.295, 20.202], [5.198, 0.758, 22.562], [9.347, 9.506, 20.946], [5.148, 6.007, 24.519], [2.916, 9.056, 18.995], [4.154, 9.468, 20.838], [10.471, 7.678, 20.397], [0.112, 9.988, 17.186], [5.144, 2.514, 24.516], [1.032, 1.479, 17.474], [2.934, 2.696, 16.711], [1.201, 7.769, 24.157], [1.195, 0.768, 24.152], [5.678, 2.218, 16.738], [3.784, 9.515, 23.046], [7.59, 6.012, 24.578], [9.028, 2.52, 23.044], [5.991, 5.528, 20.082], [10.4, 9.527, 24.538], [3.779, 2.515, 23.039], [1.207, 5.957, 21.022], [9.509, 0.786, 18.797], [7.121, 8.21, 20.041], [7.628, 3.84, 14.182], [5.442, 3.081, 18.94], [6.441, 4.264, 24.145], [0.153, 0.837, 20.527], [9.037, 9.52, 23.058], [2.669, 7.767, 22.762], [7.984, 9.749, 19.251], [9.049, 3.976, 15.629], [7.574, 3.016, 17.927], [0.214, 5.741, 15.563], [7.462, 8.882, 15.445], [8.879, 7.276, 15.115], [2.31, 6.086, 20.134], [4.062, 2.487, 20.992], [1.638, 2.537, 16.844], [2.152, 7.126, 15.833], [1.664, 0.025, 10.402], [9.762, 8.612, 18.462], [7.926, 4.309, 19.963], [8.546, 0.045, 14.236], [2.787, 8.161, 11.009], [2.283, 6.655, 12.429], [6.456, 5.441, 14.588], [10.443, 8.89, 15.486], [1.581, 8.068, 13.945], [2.057, 9.29, 17.186], [1.884, 7.246, 19.327], [7.155, 2.014, 13.918], [6.231, 2.769, 17.849], [10.375, 4.488, 15.79], [5.373, 0.547, 13.601], [6.618, 9.56, 16.272], [0.588, 9.005, 14.134], [6.801, 9.639, 12.81], [6.968, 9.759, 17.571], [9.361, 0.852, 16.188]]}, "structure_after_r2SCAN": {"cell_angstrom": [10.5, 10.5, 30.0], "elements": "O Si O O O O O O Si Si O O O Si O O O Si O O Si O O O Si Si O Si Si Si Si O O O O O O Si Si O Si O Si O O O O O Si Si O O O Si O O O Si O O Si O Si O O Si Si O O O O O Hf O O O Hf O O O O O O O O O Hf O Hf O O O O O O O Hf O O O O O Hf O Hf O O O Hf O Hf Hf Hf O O O Hf O Hf Hf O O O Hf Hf O Hf O Hf O O Hf O O O Hf O Hf Hf Hf O Hf O O O O Ca B O B Ca O O Ca Ca O Ca O O O O O O B B Ca B B O O O", "tags": "110000110001111101010001101100011000100010010101110001001001010101101000212111222211222212122122111221111212222212121111211221222122111112122111111111111111111111111111111", "positions_angstrom": [[0.625, 4.354, 12.051], [0.812, 1.1, 9.483], [7.84, 9.416, 5.888], [8.157, 5.403, 7.677], [1.144, 0.239, 6.135], [3.814, 4.537, 5.875], [6.187, 8.648, 10.504], [6.606, 0.81, 9.993], [5.002, 1.686, 6.41], [2.759, 5.348, 6.838], [5.724, 2.92, 5.664], [1.03, 10.542, 13.858], [5.546, 7.204, 12.699], [2.362, 0.771, 13.372], [8.578, 4.63, 12.589], [4.986, 4.545, 12.618], [7.448, 3.324, 9.186], [9.75, 5.107, 11.612], [1.737, 1.59, 8.257], [3.343, 10.478, 12.302], [8.158, 5.497, 6.05], [0.932, 2.723, 5.937], [3.029, 6.828, 6.256], [9.323, 4.956, 10.056], [9.505, 8.018, 11.852], [9.995, 9.21, 8.94], [9.779, 8.658, 10.408], [1.572, 3.174, 11.499], [6.322, 9.556, 6.454], [4.019, 7.942, 6.872], [8.679, 4.283, 8.728], [5.052, 5.494, 10.263], [10.337, 6.614, 11.891], [1.177, 5.092, 6.737], [6.14, 9.698, 8.072], [0.122, 8.522, 5.892], [3.422, 1.159, 14.525], [4.744, 5.787, 8.734], [5.435, 4.437, 6.119], [9.903, 0.354, 8.99], [5.114, 5.913, 13.617], [5.652, 0.36, 5.794], [0.051, 3.935, 6.514], [3.68, 6.227, 14.239], [9.838, 3.474, 7.909], [5.232, 2.882, 10.492], [8.956, 8.503, 7.928], [4.198, 10.221, 9.843], [2.978, 9.744, 10.835], [6.215, 2.253, 9.341], [4.578, 7.365, 8.308], [5.369, 8.294, 6.04], [9.338, 4.465, 5.561], [6.574, 8.299, 12.06], [8.583, 6.984, 5.65], [2.973, 9.179, 6.781], [0.65, 2.447, 10.381], [1.333, 9.26, 6.738], [5.412, 1.902, 7.955], [2.928, 3.975, 11.042], [9.041, 8.372, 6.306], [1.942, 2.181, 12.682], [1.845, 1.586, 6.637], [7.992, 7.502, 11.974], [5.596, 4.886, 7.681], [4.542, 4.196, 11.113], [5.776, 9.926, 9.619], [3.397, 1.702, 6.227], [9.912, 8.987, 13.056], [3.217, 5.222, 8.42], [0.969, 8.95, 8.295], [6.674, 5.241, 5.42], [6.33, 8.03, 23.827], [0.724, 3.662, 16.136], [10.286, 6.291, 24.2], [9.109, 6.395, 20.465], [5.317, 7.706, 20.034], [9.261, 2.877, 20.644], [2.228, 9.788, 24.247], [5.033, 9.779, 24.196], [2.547, 4.532, 22.423], [10.328, 4.543, 22.237], [1.367, 2.609, 20.269], [6.762, 0.97, 19.858], [2.229, 6.282, 24.241], [7.803, 1.033, 22.436], [6.329, 1.031, 23.823], [7.475, 9.784, 24.253], [0.463, 4.329, 20.194], [10.334, 1.034, 22.24], [2.406, 5.061, 19.149], [10.279, 2.795, 24.191], [2.553, 1.032, 22.432], [9.952, 4.257, 18.5], [5.084, 8.024, 22.238], [7.806, 8.037, 22.442], [4.239, 1.294, 16.372], [4.034, 0.622, 18.265], [4.376, 8.048, 18.359], [5.076, 4.529, 22.23], [2.223, 2.787, 24.242], [1.147, 10.121, 19.41], [4.886, 1.091, 20.068], [5.487, 10.382, 15.457], [9.465, 2.701, 17.182], [10.336, 8.049, 22.247], [3.548, 6.476, 20.565], [7.8, 4.538, 22.43], [3.667, 6.282, 22.714], [7.47, 2.784, 24.242], [8.918, 6.287, 22.726], [1.079, 4.536, 23.82], [4.296, 4.554, 19.829], [5.082, 1.026, 22.235], [9.304, 9.755, 20.619], [5.032, 6.275, 24.192], [2.907, 9.358, 18.659], [4.033, 9.741, 20.512], [10.357, 7.917, 20.072], [0.192, 10.298, 17.052], [5.028, 2.782, 24.189], [1.007, 1.813, 17.44], [2.976, 2.889, 16.603], [1.085, 8.037, 23.83], [1.08, 1.036, 23.825], [5.736, 2.575, 16.379], [3.669, 9.783, 22.719], [7.475, 6.28, 24.251], [8.913, 2.788, 22.717], [5.894, 5.788, 19.756], [10.285, 9.795, 24.211], [3.663, 2.783, 22.712], [1.117, 6.259, 20.712], [9.396, 1.029, 18.52], [7.031, 8.455, 19.661], [7.647, 3.958, 14.162], [5.397, 3.324, 18.624], [6.325, 4.532, 23.818], [0.066, 1.162, 20.211], [8.922, 9.788, 22.731], [2.554, 8.035, 22.435], [7.88, 10.074, 19.001], [9.121, 4.261, 15.553], [7.565, 3.296, 17.688], [0.266, 6.042, 15.761], [7.464, 8.973, 15.467], [8.981, 7.546, 16.168], [2.222, 6.388, 19.817], [3.972, 2.775, 20.658], [1.675, 2.797, 16.749], [2.297, 7.313, 15.768], [1.636, 0.072, 10.403], [9.612, 8.749, 18.099], [7.83, 4.543, 19.696], [8.563, 0.061, 14.152], [2.771, 8.202, 10.952], [2.225, 6.754, 12.421], [6.335, 5.405, 14.567], [10.396, 9.103, 15.416], [1.561, 8.167, 13.929], [2.142, 9.635, 16.836], [1.807, 7.568, 19.034], [7.268, 2.136, 13.787], [6.23, 3.065, 17.547], [10.448, 4.769, 15.774], [5.453, 0.803, 13.286], [6.589, 9.802, 16.078], [0.587, 9.137, 14.072], [6.784, 9.69, 12.798], [6.854, 10.231, 17.354], [9.494, 1.119, 15.959]]}, "run_times": ["melt and quench of 2 cells with the learned potential PET-MAD, 64 runs (171 atoms): 2,069 to 6,524 s each on 4 vCPUs (AMD EPYC, Intel Xeon).", "r²SCAN relaxation, 128 runs (171 atoms): 123 to 849 s each on 16 vCPUs (AMD EPYC, Intel Xeon).", "HSE06 single point, 4 runs (171 atoms): 473 to 707 s each on 16 vCPUs (AMD EPYC)."]}